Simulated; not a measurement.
{"formula": "Cs3Tl3CrBr8", "space_group": "C2/m", "property": "band gap", "method": {"name": "HSE06, without phonons or spin–orbit coupling, but for the values that name the coupling", "program": "dft", "known_error": "In our tests on 44 magnetic insulators of 3d metals, HSE06 missed the measured gap, mostly an edge of absorption, by 0.7 eV on average, and was usually too wide."}, "notes": ["The least direct gap is taken within one spin.", "HSE06's band edges were sought on its k-mesh, at points where the ground state's bands lie at or near their edges, and where its own levels pointed to a narrower gap. So a place that symmetry doesn't fix is usually taken from those bands, and is only rough.", "Excitations within a partly filled d shell can absorb light far below this gap.", "That is with the moments along c, and is only an estimate, since a magnet's band edges may be other states in the two methods.", "Coordinates of k are in the reciprocal axes of the conventional cell.", "The remaining notes are on the crystal's structure and ground state.", "r²SCAN+U+rVV10 can choose the wrong magnetic order, or give one to a crystal that really has none.", "With a U, an order of the d orbitals can distort a crystal far more than it really does."], "caution": "The crystal's structure or ground state is in some doubt; see the notes after the results.", "values": {"band_gap_eV": 2.93, "gap_type": "indirect", "valence_top_at": "Γ", "conduction_bottom_at": "near k = (0.97, 0.26, −0.5)", "least_direct_gap_eV": 2.99, "least_direct_gap_at": "near k = (0.01, 0.44, −0.5)", "band_gap_with_spin_orbit_eV": 2.91, "sizes_of_the_largest_moments_within_atomic_spheres_μB": {"Cr": 3.61}}, "structure": {"cell": {"a": 15.84, "b": 9.872, "c": 9.322, "beta": 121.28}, "sites": [["Cs", "2a", 0, 0, 0], ["Cs", "4f", 0.25, 0.25, 0.5], ["Tl", "2d", 0, 0.5, 0.5], ["Tl", "4e", 0.25, 0.25, 0], ["Cr", "2b", 0, 0.5, 0], ["Br", "4i", 0.2597, 0, 0.2432], ["Br", "4i", 0.2728, 0, 0.7904], ["Br", "8j", 0.0059, 0.3143, 0.8078]], "relaxed_in": "r²SCAN+U+rVV10 (U = 1 eV on Cr)", "starting_structure": "a calculated one from the Alexandria database"}, "ground_state": {"method": "r²SCAN+U+rVV10", "program": "dft", "energy_above_hull_meV_per_atom": 85, "band_gap_eV": 1.44, "band_gap_with_spin_orbit_eV": 1.42, "magnetic_order": "ferromagnetic", "kind_of_order_is_decided_in_this_method": false}, "notes_on_the_results": {"notes": ["Both edges belong to the majority spin.", "The gap with spin–orbit coupling is HSE06's, less the 0.02 eV that the coupling takes from the gap in r²SCAN+U+rVV10 on this structure.", "The remaining notes are on the crystal's structure and ground state.", "The crystal's relaxation moved far from the starting structure.", "The crystal's relaxation began in space group R-3m with 15 atoms in the primitive cell, and didn't keep that symmetry.", "The magnetic order is undecided, since the lowest states are too close to rank with confidence. The spins lie 9.3 Å or more apart and hardly couple, so they would be paramagnetic at all but the lowest temperatures.", "The gap depends on the order: in r²SCAN+U+rVV10 and on the same k-points, another state, with opposed spins and no net moment, has a gap that is 0.08 eV wider."]}, "run_times": {"this_property": ["HSE06 single point with band energies (15 atoms, 16 k-points, bands at 5 k-points, spin-polarised): 24 s on 32 vCPUs (AMD EPYC)."]}}